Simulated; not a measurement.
{"formula": "Sc6P2S", "space_group": "P2_1/c", "property": "relaxed structure and formation energy", "method": {"name": "r²SCAN", "program": "dft", "known_error": "On compounds other than oxides and halides in our tests, it missed measured formation enthalpies by 0.06 eV per atom and volumes by 1.6% on average. Its competing phases and elements may have used any of our builds. Put on one zero, their energies agreed within 0.13 meV per atom in nine of ten, but about one magnetic run in fifty ended in another state."}, "notes": ["A learned potential took the relaxation's first steps, and DFT finished it. No distortion of lower symmetry was looked for, except any that an order of spins or orbitals brings, so the crystal may be unstable against one.", "The hull is built from a list of measured and predicted phases of these elements, in the same method. Most of those were relaxed by a learned potential and then loosely by DFT, which in a few left the potential's cell as it was.", "In our tests the cohesive energies of 22 transition metals missed by 0.4 eV per atom on average, and a compound carries its elements' errors in proportion.", "The states at the Fermi level are averaged over about 0.1 eV.", "A label such as Sc1 counts that element's sites, in the structure's order.", "The formation energy is relative to hcp Sc (ferromagnetic in r²SCAN, unlike the real metal; the moments lower that metal by about 40 meV per Sc atom), black P (measured enthalpies usually start from red P or else from white P, which lies higher) and orthorhombic S₈.", "Our list of phases has no other structure of this formula, so none was compared."], "structure": {"cell": {"a": 6.021, "b": 6.821, "c": 10.447, "beta": 123.1}, "sites": [["Sc", "4e", 0.0931, 0.0398, 0.2612], ["Sc", "4e", 0.2149, 0.6662, 0.0606], ["Sc", "4e", 0.4068, 0.1879, 0.0596], ["P", "4e", 0.3227, 0.1262, 0.7641], ["S", "2a", 0, 0, 0]], "relaxed_in": "r²SCAN", "before_relaxation": {"source": "a calculated one from the Alexandria database", "space_group": "P2_1/c", "cell": {"a": 5.998, "b": 6.866, "c": 10.461, "beta": 123.91}, "sites": [["Sc", "4e", 0.0995, 0.0395, 0.2627], ["Sc", "4e", 0.2147, 0.6678, 0.0596], ["Sc", "4e", 0.4098, 0.1854, 0.0597], ["P", "4e", 0.315, 0.1251, 0.7579], ["S", "2a", 0, 0, 0]]}}, "values": {"formation_energy_eV_per_atom": -1.226, "energy_above_hull_meV_per_atom": 44, "cohesive_energy_eV_per_atom": 4.99, "band_gap_eV": 0.0, "states_at_fermi_level_per_eV_per_atom": 0.87, "unenhanced_sommerfeld_coefficient_mJ_per_K2_per_mol_of_atoms": 2.04, "density_g_per_cm3": 3.36, "volume_Å3_per_atom": 19.97, "magnetic_order": "none", "dimensions_of_bonding": 3, "is_polar": false, "nearest_neighbours_Å": {"Sc–S": 2.48, "Sc–P": 2.63}, "neighbours": {"Sc1": "1 S at 2.48 Å, 2 P at 2.63 and 2.66 Å and 12 Sc at 3.13 to 3.66 Å", "Sc2": "1 S at 2.52 Å, 3 P (1 at 2.72, 1 at 2.75 and 1 at 3.17 Å) and 10 Sc at 3.13 to 3.62 Å", "Sc3": "1 S at 2.52 Å, 3 P (1 at 2.71, 1 at 2.76 and 1 at 2.87 Å) and 11 Sc at 3.21 to 3.74 Å", "P": "8 Sc at 2.63 to 3.17 Å", "S": "6 Sc (2 at 2.48 and 4 at 2.52 Å) [SSc₆ octahedron, angles 84 to 96°]"}, "lowest_mixture_of_other_formulas": [{"formula": "Sc3P", "space_group": "Pnma", "share_of_atoms": 0.444, "formation_energy_eV_per_atom": -0.893, "structure_is_from": "the Materials Project"}, {"formula": "Sc2PS", "space_group": "R-3m", "share_of_atoms": 0.444, "formation_energy_eV_per_atom": -1.966, "structure_is_by_analogy": true}, {"formula": "Sc", "share_of_atoms": 0.111}], "energy_above_that_mixture_meV_per_atom": 44}, "notes_on_the_results": {"notes": ["Through its 2 P and 1 S, Sc1 shares edges with 3 Sc, and corners with 13 Sc (Sc–P/S–Sc 65 to 180°). Through its 3 P and 1 S, Sc2 shares edges with 5 Sc, and corners with 16 Sc (Sc–P/S–Sc 65 to 180°). Through its 3 P and 1 S, Sc3 shares edges with 6 Sc, and corners with 14 Sc (Sc–P/S–Sc 71 to 180°).", "No lower state came from starting with parallel or opposed spins. The first, coarse run had moments, which died in the relaxation."]}, "run_times": {"relaxation_and_ground_state": ["The learned potential PET-MAD, first guess at the structure, which DFT may not use (18 atoms): 14 s on 4 vCPUs (AMD EPYC).", "r²SCAN single point (18 atoms, 24 k-points, spin-polarised): 30 s on 4 vCPUs (AMD EPYC).", "r²SCAN single point, 18 runs (18 atoms): from 7 s (96 k-points, light settings) to 52 s (96 k-points, spin-polarised, light settings) on 16 vCPUs, summing to 7.1 min.", "r²SCAN relaxation, 2 runs (18 atoms, 120 k-points, spin-polarised, 6 steps): 52 to 61 s each on 16 vCPUs (AMD EPYC).", "r²SCAN single point with band energies (18 atoms, 126 k-points, bands at 192 k-points): 25 s on 16 vCPUs (AMD EPYC).", "Together these used 2.6 vCPU-hours."]}}